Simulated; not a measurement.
{"material": "amorphous Fe₆₅P₁₈Zr₁₂Co₅", "nominal_atomic_percent": {"Co": 5.0, "Fe": 65.0, "P": 18.0, "Zr": 12.0}, "how_its_cells_were_made": "The learned potential PET-OMat-S 1.0 cooled 4 melts of about 100 atoms (starting temperature 1800 to 1900 K) at 20 to 21 K/ps, with its pressure corrected to DFT's, to 45% of their starting temperature, and then to 300 K in a few ps. VASP, in r²SCAN at one k-point, with collinear spin from a ferromagnetic start, then relaxed each glass's atoms and volume at 0 K. So fast a quench leaves more disorder than a real glass has, and the composition may really crystallise or unmix.", "cell": "Number 3 of 4. One cell's values scatter about the glass's.", "atoms_in_the_cell": {"Co": 5, "Fe": 63, "P": 17, "Zr": 12}, "structure": {"method": "A learned potential's quench, relaxed in r²SCAN by VASP.", "cubic_cell_side_angstrom": 10.838, "positions_angstrom": {"Co": [[4.08, 9.54, 6.52], [3.68, 5.92, 1.2], [9.01, 0.27, 3.18], [8.05, 3.32, 7.53], [1.38, 10.18, 10.58]], "Fe": [[2.05, 10.37, 5.23], [4.96, 6.07, 4.78], [1.74, 5.97, 10.71], [6.59, 8.91, 0.14], [1.74, 7.99, 9.35], [6.87, 1.91, 5.69], [9.49, 9.58, 6.6], [6.99, 0.95, 1.55], [3.02, 7.97, 4.5], [4.99, 1.65, 3.02], [1.69, 4.03, 8.68], [0.25, 3.82, 10.55], [4.23, 3.6, 2.04], [4.29, 8.23, 10.6], [0.93, 0.0, 7.49], [0.28, 4.63, 6.62], [7.71, 9.02, 4.52], [7.36, 6.62, 4.61], [6.29, 6.48, 0.13], [2.62, 1.74, 1.37], [7.22, 4.34, 5.33], [7.32, 3.83, 1.18], [3.16, 5.34, 3.5], [6.37, 3.98, 9.28], [0.04, 2.24, 7.89], [0.05, 8.09, 0.33], [0.25, 1.61, 0.75], [9.81, 4.03, 1.86], [10.63, 0.11, 4.95], [3.03, 3.71, 10.67], [8.49, 5.01, 10.11], [8.62, 7.58, 9.76], [5.96, 8.25, 8.56], [1.31, 2.12, 5.65], [5.99, 5.18, 2.74], [6.01, 5.76, 6.84], [10.66, 7.3, 7.06], [0.9, 4.22, 4.19], [5.69, 8.2, 5.58], [9.94, 5.74, 4.61], [1.83, 8.66, 6.97], [4.22, 2.93, 8.69], [7.21, 2.61, 3.33], [7.76, 7.87, 7.09], [5.08, 3.65, 4.49], [7.81, 10.0, 8.74], [8.81, 5.61, 7.0], [1.55, 6.35, 5.35], [3.74, 7.01, 6.6], [8.92, 0.94, 7.4], [2.84, 2.89, 3.85], [6.44, 1.51, 8.2], [10.67, 6.19, 9.11], [6.5, 10.31, 6.67], [0.51, 8.51, 4.87], [4.31, 9.93, 4.19], [0.64, 1.84, 3.23], [10.34, 9.05, 8.8], [1.88, 1.65, 9.87], [6.43, 0.04, 3.93], [9.74, 8.8, 3.13], [5.3, 2.18, 0.04], [1.61, 3.97, 1.81]], "P": [[1.78, 6.14, 7.76], [7.36, 9.49, 2.29], [9.89, 4.09, 8.53], [9.25, 7.67, 5.32], [9.08, 1.9, 1.8], [10.26, 5.89, 0.5], [2.42, 1.95, 7.65], [8.34, 0.29, 5.28], [8.24, 4.79, 3.36], [5.25, 4.54, 0.34], [10.51, 0.49, 9.41], [3.7, 8.48, 8.42], [5.68, 3.43, 6.96], [2.46, 8.13, 1.0], [7.0, 6.22, 8.78], [6.52, 0.3, 10.26], [2.94, 0.71, 3.46]], "Zr": [[4.26, 1.3, 5.89], [4.41, 10.47, 1.32], [4.11, 0.11, 8.99], [8.3, 6.93, 1.8], [8.56, 2.19, 10.06], [3.11, 4.3, 6.29], [9.49, 2.8, 5.04], [5.21, 7.79, 2.61], [1.17, 9.94, 2.44], [9.19, 10.11, 0.49], [0.87, 6.64, 2.64], [4.12, 5.87, 9.09]]}}, "density": {"method": "The volume that VASP's r²SCAN gave after the learned potential's quench.", "known_error": "Against 31 measured amorphous metals it was 3% high on average, and its root-mean-square error in a change was 9%.", "g_per_cm3": 7.09}}